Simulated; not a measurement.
{"formula": "MoSe2", "space_group": "R3m", "property": "point defect", "of": {"defect": "Nb on Mo's site"}, "method": {"name": "DD-RSH-CAM supercell at one k-point, with the atoms held where r²SCAN+rVV10 left them after a search in PBEsol, and corrected for its size", "program": "VASP 6.6.1, with our DFT code for the band gap and the permittivities, and pydefect 0.10.1 for the correction", "known_error": "Four deep acceptors' levels were 0.4 to 1.2 eV deeper than measured."}, "notes": ["Charges from +1 to −1 were calculated, in a supercell of 48 atoms whose images lie 10.1 Å apart. There, at one mean-value k-point, away from Γ, VASP relaxed eight defect structures with PBEsol, and then, with r²SCAN+rVV10, the best at each charge that the defect held. A relaxation stops, often at its first step in the second functional, once it is predicted to gain under 4 meV more in the first or 8 meV in the second, and that gain is counted. One that runs out of steps may have up to 50 meV left. The size correction (after Kumagai and Oba) uses a static permittivity of 6.9 to 16.4 by axis.", "Where Nb has a partly filled d or f shell, its levels are less sure, since its structures and spins are r²SCAN's, and a hybrid too can misplace such a shell.", "Only the nearest neighbours are listed, so longer bonds may be left out.", "A shallow level's depth isn't the hybrid's own, since the model takes its mass and permittivity from the study in r²SCAN."], "caution": "The crystal's structure or ground state is in some doubt; see the notes after the results.", "structure": {"cell": {"a": 3.308, "c": 19.602}, "sites": [["Mo", "3a", 0, 0, 0], ["Se", "3a", 0, 0, 0.2489], ["Se", "3a", 0, 0, 0.4178]], "relaxed_in": "r²SCAN+rVV10", "starting_structure": "a calculated one from the Open Quantum Materials Database"}, "values": {"host_band_gap_eV": 1.38, "stable_charges": [0, -1], "transition_levels": [{"charges": "0/-1", "above_valence_band_eV": 0.08, "below_conduction_band_eV": 1.29, "kind": "shallow acceptor"}]}, "ground_state": {"method": "r²SCAN+rVV10", "program": "our DFT code", "energy_above_hull_meV_per_atom": 0, "magnetic_order": "none"}, "notes_on_the_results": {"notes": ["VASP then ran DD-RSH-CAM on two of the defect's structures and on the perfect cell, with the atoms held. Those are the states that were stable in r²SCAN or might become so, and the hybrid hasn't tested any other charge. The valence-band top is the perfect cell's highest level, moved by r²SCAN's step from its k-point to the true top, and the gap of 1.4 eV is DD-RSH-CAM's by our DFT code. DD-RSH-CAM's share of exact exchange falls from 100% at short range to 8% at long range, which is the inverse of the crystal's electronic permittivity, and is half way between at 0.4 Å. Where a band edge is made of d levels whose shell isn't full, DD-RSH-CAM's gap can be far too wide: by 1 to 3 eV in the monoxides from MnO to NiO (Liu et al., 2020, J. Phys.: Condens. Matter 32, 015502). In our tests it is 0.7 eV too wide in TiO₂, whose shell is empty, and in LiCoO₂, whose cobalt has no moment, it is 6.5 eV where HSE06 gives 4.2.", "As the Fermi level rises through the gap, the defect's charge goes from 0 to −1. (0/−1) is shallow: no deeper state of its hole was found, and a hydrogen-like model with a calculated band mass of 0.91 free-electron masses binds it by roughly 0.082 eV. No positive state was found to be stable in the gap.", "Counting from the valence-band top, the study from r²SCAN+rVV10's energies, in HSE06's gap of 1.4 eV, has (0/−1) shallow, about 0.082 eV from the valence-band top by a hydrogen-like model.", "At a charge of −1, it has 6 Se at 2.58 Å, where Mo had 6 Se at 2.53 Å.", "The remaining notes are on the crystal's structure and ground state.", "At its size, the gap in r²SCAN+rVV10 is typically 20 to 40% too narrow, by our tests, and can be under half the real one."]}, "run_times": {"this_property": ["Our DFT code, r²SCAN DFPT permittivity and Born charges with their ground state (3 atoms, 256 k-points, 256-point k-mesh for the density and further k-points of its own for the field's response): 12 s on 4 vCPUs (AMD EPYC).", "Our DFT code, RPA@r²SCAN dielectric matrix at one q-point with its ground state (3 atoms, 16 k-points, 556 empty bands, 150 eV screening cutoff): 4 s on 4 vCPUs (AMD EPYC).", "Our DFT code, DD-RSH-CAM single point (3 atoms, 256 k-points): 17 s on 16 vCPUs (AMD EPYC).", "Our DFT code, DD-RSH-CAM's screened stand-in single point with band energies (3 atoms, 256 k-points, bands at 4 k-points): 64 s on 16 vCPUs (Intel Xeon).", "Our DFT code, r²SCAN single point, 2 runs (3 atoms): 2 s (196 k-points) and 3 s (722 k-points) on 4 vCPUs (AMD EPYC).", "Our DFT code, r²SCAN single point with band energies, 4 runs (3 atoms): from 3 s (196 k-points, bands at 19 k-points) to 4 s (432 k-points, bands at 4 k-points) on 4 vCPUs (AMD EPYC), summing to 14 s.", "Our DFT code, HSE06 single point with band energies (3 atoms, 256 k-points, bands at 4 k-points): 20 s on 16 vCPUs (AMD EPYC).", "Our DFT code, r²SCAN DFPT Γ-point phonons, permittivity and Born charges with their ground state (3 atoms, 256 k-points, 256-point k-mesh for the density and further k-points of its own for the field's response): 13 s on 4 vCPUs (AMD EPYC).", "pydefect, finite-size charge corrections, 9 runs: 2 to 3 s each on 4 vCPUs, summing to 23 s.", "Its runs, timed or not, include those on the perfect crystal, and the semilocal search for the defect's structures."]}}